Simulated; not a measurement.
{"formula": "C3H5N5O6", "space_group": "P-1", "property": "Bader charges", "method": {"name": "r²SCAN+rVV10, with Bader's analysis of the density", "program": "our DFT code", "known_error": "In our tests on over 100 crystals, our DFT code's and VASP's mean charges of an element differed by 0.01 e in the median, and by about 0.3 e at most, in perchlorates, where our DFT code's match a calculation with all the electrons."}, "notes": ["Sites are numbered by element in the order of the structure's list, and are given only where an element's atoms differ by 0.05 e or more.", "A Bader charge is not an oxidation state: in a salt it's usually smaller, and in an alloy it also counts how the atoms share the space.", "Our own script averages the atoms' charges, and gives any maximum of the density on a bond between two like atoms of a non-metal or metalloid to those atoms.", "The remaining notes are on the crystal's structure and ground state.", "In a crystal of molecules, the gap in r²SCAN+rVV10 was typically 35 to 45% narrower than by G₀W₀ in our tests."], "structure": {"cell": {"a": 6.521, "b": 7.966, "c": 8.424, "alpha": 63.09, "beta": 84.7, "gamma": 66.86}, "sites": [["C", "2i", 0.0467, 0.0063, 0.2577], ["C", "2i", 0.1547, 0.1055, 0.1044], ["C", "2i", 0.3214, 0.2853, 0.9338], ["H", "2i", 0.196, 0.4172, 0.1709], ["H", "2i", 0.2145, 0.2826, 0.4798], ["H", "2i", 0.3583, 0.4305, 0.4505], ["H", "2i", 0.4054, 0.3879, 0.8664], ["H", "2i", 0.4607, 0.2448, 0.3857], ["O", "2i", 0.08, 0.6997, 0.501], ["O", "2i", 0.1946, 0.5013, 0.2306], ["O", "2i", 0.2606, 0.7037, 0.846], ["O", "2i", 0.2789, 0.9606, 0.604], ["O", "2i", 0.309, 0.1714, 0.8623], ["O", "2i", 0.3641, 0.724, 0.3514], ["N", "2i", 0.1631, 0.8035, 0.3751], ["N", "2i", 0.1722, 0.8839, 0.7287], ["N", "2i", 0.1972, 0.0515, 0.9762], ["N", "2i", 0.2291, 0.2537, 0.0823], ["N", "2i", 0.3146, 0.3533, 0.3985]], "relaxed_in": "r²SCAN+rVV10", "starting_structure": "a measured one from the Crystallography Open Database"}, "values": {"mean_charges_e": {"C": 1.11, "H": 0.48, "O": -0.62, "N": -0.4}, "charges_of_unlike_sites_e": {"C1": 0.92, "C2": 1.15, "C3": 1.26, "H1": 0.63, "H2": 0.52, "H3": 0.51, "H4": 0.23, "H5": 0.51, "O1": -0.55, "O2": -0.74, "O3": -0.51, "O4": -0.57, "O5": -0.78, "O6": -0.56, "N1": 0.2, "N2": 0.21, "N3": -0.54, "N4": -1.27, "N5": -0.62}, "mean_basin_volumes_Å3": {"C": 6.8, "H": 2.7, "O": 15.0, "N": 10.9}}, "ground_state": {"method": "r²SCAN+rVV10", "program": "our DFT code", "energy_above_hull_meV_per_atom": 639, "magnetic_order": "none"}, "run_times": {"this_property": ["Our DFT code, r²SCAN+rVV10 single point with Bader charges (38 atoms, 120 k-points): 30 s on 16 vCPUs (Intel Xeon)."]}}